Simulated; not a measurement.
{"formula": "SrIr2Ga5", "space_group": "Immm", "property": "orbital make-up of the electronic states", "method": {"name": "r²SCAN, with Löwdin's projections of the states", "program": "our DFT code", "known_error": "In our tests on 61 crystals, our DFT code and VASP agreed within 0.05 eV on a centre and 1 point on a share nine times in ten, but another choice of orbitals often changes a share by 10 to 60% of itself, and typically moves a centre by 0.1 eV, or by 0.3 for an early metal's d and 0.7 for a metal's p."}, "notes": ["Our DFT code projects the states on free atoms' orbitals, made orthogonal by Löwdin's method, and our own script averages over energy, so counts and shares are approximate.", "A shell's centre is the mean energy of the middle 80% of its filled states, over all its element's atoms, and its marks are the means around their 10% and 90% points. Its count includes its share of the bonds, so a formally empty shell has one too.", "Energies are from the Fermi level, and states are counted down to −12 eV, or −17 for Ga 4s and Ga 4p. A shell may have gaps between its marks, so its centre is a mean and needn't be a level. Weight in a distant band can pull a mark far out, and the centre too.", "Densities of states are of both spins, and are converged to about 5%, except beside narrow peaks and in dips. Those at the Fermi level are averaged over about 0.1 eV, so beside a steep edge they take in its tail.", "The rest of the states lies in shells that aren't named, such as most elements' outer s, or in no orbital, as between the atoms. Most metals' empty p shells aren't projected on, so their neighbours' counts and shares take in part of that weight.", "The empty d shell of Sr is projected on for the shares, and not for the counts.", "The d shell of Sr is wide enough to take in part of the neighbours' states, so its weight at the Fermi level can be too high.", "These states are calculated without spin–orbit coupling, which would split Ir 5d."], "structure": {"cell": {"a": 4.05, "b": 7.193, "c": 10.329}, "sites": [["Sr", "2a", 0, 0, 0], ["Ir", "4j", 0.5, 0, 0.27], ["Ga", "2d", 0.5, 0, 0.5], ["Ga", "8l", 0, 0.1979, 0.3462]], "relaxed_in": "r²SCAN", "starting_structure": "a calculated one from the Alexandria database"}, "values": {"filled_shells": {"Ir 5d": {"electrons_per_atom": 8.1, "centre_eV": -2.97, "lower_mark_eV": -5.2, "upper_mark_eV": -1.2}, "Ga 4s": {"electrons_per_atom": 1.1, "centre_eV": -6.6, "lower_mark_eV": -9.7, "upper_mark_eV": -2.3}, "Ga 4p": {"electrons_per_atom": 2.1, "centre_eV": -3.61, "lower_mark_eV": -8.2, "upper_mark_eV": -0.6}}, "states_at_the_fermi_level_per_eV_per_atom": 0.42, "mean_states_per_eV_per_atom_in_ranges_from_the_fermi_level": {"−1.5 to 0 eV": 0.46, "−0.3 to 0 eV": 0.42, "0 to 0.3 eV": 0.38, "0 to 1.5 eV": 0.29}, "shares_at_the_fermi_level_percent": {"Ga 4p": 49, "Ir 5d": 30, "Sr 4d": 9, "Ga 4s": 6, "the rest": 6}, "states_at_the_fermi_level_per_eV_per_atom_of_its_element": {"Sr 4d": 0.29, "Ir 5d": 0.51, "Ga 4s": 0.039, "Ga 4p": 0.32}}, "ground_state": {"method": "r²SCAN", "program": "our DFT code", "energy_above_hull_meV_per_atom": 31, "magnetic_order": "none"}, "notes_on_the_results": {"notes": ["Within 1.5 eV of the Fermi level the density of states, per eV and atom and averaged over about 0.1 eV, is highest (0.63) at −0.85 eV. Within 1.5 eV of the Fermi level it is lowest (0.22) at +0.95 eV."]}, "run_times": {"this_property": ["Our DFT code, r²SCAN single point with density of states, 2 runs (8 atoms, 10×10×10 k-mesh, 19×19×19 k-mesh for the density of states): 35 to 55 s each on 16 vCPUs (AMD EPYC).", "Of these, the runs added for the analysis of the shells (methods run: r²SCAN) used 15 vCPU-minutes.", "Of these, the runs added for the analysis of the Fermi level (methods run: r²SCAN) used 9.3 vCPU-minutes.", "A calculation may also rest on runs that weren't added for it."]}}